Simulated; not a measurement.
{"formula": "C11H9AgClN3S", "space_group": "P-1", "property": "refractive index and optical absorption", "method": {"name": "r²SCAN+rVV10 by independent particles, moved to HSE06's gap, without excitons, local fields, phonons or spin–orbit coupling", "program": "dft", "known_error": "In our tests on three crystals of molecules or rare-gas atoms the refractive index was 6 to 9% too high, partly because their relaxed cells are denser than the measured ones."}, "notes": ["Local fields, which are strong in a molecule or a molecular ion, would lower the index most along its bonds, and can halve the birefringence.", "The onsets rest on HSE06's gap, which is too narrow in such crystals, and leave out excitons, which lower a real edge and so take back much of that error, or reverse it. In our two tests, that gap lay 0.3 and 0.4 eV above the measured edge of absorption.", "Coordinates of k are in the reciprocal axes of the conventional cell.", "The remaining notes are on the crystal's structure and ground state.", "r²SCAN+rVV10 puts Cu's and Ag's filled d levels too high, so such a compound's gap is typically 0.6 to 1.1 eV too narrow, and can close."], "structure": {"cell": {"a": 6.931, "b": 6.957, "c": 12.93, "alpha": 91.66, "beta": 104.81, "gamma": 107.17}, "sites": [["Ag", "2i", 0.2437, 0.1113, 0.1225], ["C", "2i", 0.0911, 0.5994, 0.7925], ["C", "2i", 0.1148, 0.609, 0.6921], ["C", "2i", 0.2088, 0.2061, 0.5564], ["C", "2i", 0.2775, 0.1948, 0.666], ["C", "2i", 0.3265, 0.6878, 0.9797], ["C", "2i", 0.3547, 0.2299, 0.4974], ["C", "2i", 0.3688, 0.7713, 0.344], ["C", "2i", 0.4177, 0.7244, 0.6198], ["C", "2i", 0.4337, 0.7559, 0.4541], ["C", "2i", 0.4391, 0.7323, 0.8121], ["C", "2i", 0.486, 0.2054, 0.7148], ["N", "2i", 0.2889, 0.6745, 0.8636], ["N", "2i", 0.3072, 0.7268, 0.523], ["N", "2i", 0.329, 0.6908, 0.7054], ["H", "2i", 0.0048, 0.5595, 0.6136], ["H", "2i", 0.0476, 0.456, 0.1802], ["H", "2i", 0.0471, 0.1977, 0.5189], ["H", "2i", 0.1691, 0.1772, 0.7151], ["H", "2i", 0.2083, 0.7664, 0.3063], ["H", "2i", 0.2297, 0.7703, 1.0031], ["H", "2i", 0.2849, 0.5351, 1.0039], ["H", "2i", 0.4665, 0.8075, 0.1997], ["H", "2i", 0.4924, 0.7672, 0.017], ["S", "2i", 0.3166, 0.2449, 0.3601], ["Cl", "2i", 0.0929, 0.1428, 0.902]], "relaxed_in": "r²SCAN+rVV10", "starting_structure": "a measured one from the Crystallography Open Database"}, "values": {"refractive_index_at_long_wavelengths": 1.9, "electronic_permittivity": 3.61, "refractive_index_at_589_nm": 1.96, "refractive_index_at_589_nm_by_polarisation": {"at 8° from b": 1.64, "nearly perpendicular to the bc plane": 2.0, "at 6° from c": 2.2}, "birefringence_at_long_wavelengths": 0.484, "birefringence_at_589_nm": 0.558, "abbe_number": 18, "onset_of_direct_absorption_at_1_per_μm_eV": 3.9, "onset_above_band_gap_eV": 0.02, "onset_of_direct_absorption_at_10_per_μm_eV": 4.19, "direct_absorption_at_589_nm_per_μm": 0, "efficiency_of_an_ideal_solar_cell_0.5_μm_thick_by_direct_absorption_percent": 0.1}, "ground_state": {"method": "r²SCAN+rVV10", "program": "dft", "energy_above_hull_meV_per_atom": 262, "magnetic_order": "none"}, "notes_on_the_results": {"notes": ["Every transition is moved up by 0.95 eV, which makes the least direct gap 3.90 eV, as in HSE06. The band gap in HSE06 is 3.87 eV, and without phonons nothing is absorbed between the two.", "The transition across r²SCAN+rVV10's least direct gap, at a point near k = (0.15, −0.17, 0.22), is weak: its Kane energy 2|p|²/m is 0.08 eV, as a mean over polarisations. The first transition at that point whose mean Kane energy is 1 eV or more lies 0.68 eV higher.", "Some polarisation reaches 1 per μm at 3.90 eV, and at 4.39 eV all of them do, a spread of 0.49 eV. The first polarisation lies at 37° from a and the last nearly perpendicular to the ac plane, 67° apart.", "Up to 11 eV, the mean ε₂, smoothed by 0.1 eV, has peaks of 4.6 at 4.6 eV, 3.4 at 6.2 eV and 2.5 at 7.9 eV."]}, "run_times": {"this_property": ["HSE06 single point with band energies (52 atoms, 24 k-points, bands at 6 k-points): 66 s on 32 vCPUs (Intel Xeon).", "r²SCAN+rVV10 single point with independent-particle optics (52 atoms, 32 k-points, 8-point k-mesh for the optics, 233 bands, k·p interpolation between the k-points): 2.2 min on 16 vCPUs (Intel Xeon).", "r²SCAN+rVV10 single point with independent-particle optics (52 atoms, 32 k-points, 1 k-point for the optics, 75 empty bands): 33 s on 16 vCPUs (Intel Xeon).", "Together these used 80 vCPU-minutes."]}}